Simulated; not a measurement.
{"formula": "AlIrBr6", "space_group": "C2", "property": "spin–orbit splittings at the band edges", "method": {"name": "r²SCAN with spin–orbit coupling", "program": "dft", "known_error": "In our tests on 11 semiconductors with no atom heavier than tellurium, r²SCAN's split-off energies were typically 5% under the measured ones (in Carrier and Wei, arXiv:cond-mat/0403409), while its gaps are usually too narrow, and its spin splittings have had only one test against measurement (Sakano et al., arXiv:1205.3005)."}, "notes": ["The bands, and so the gap, were made self-consistent with spin–orbit coupling, with no atom moved.", "Coordinates of k are in the reciprocal axes of the conventional cell.", "The remaining notes are on the crystal's structure and ground state.", "In our tests on compounds of Rh, Ir, Pd, Pt or Au with oxygen or a halogen, the gap in r²SCAN+rVV10 was typically 30 to 50% narrower than HSE06's, which may itself be too wide."], "values": {"r²SCAN_gap_without_the_coupling_eV": 2.18, "r²SCAN_gap_with_the_coupling_eV": 2.14, "valence_top_at": "near k = (0.03, 1, −0.01)", "conduction_bottom_at": "zone-boundary point k = (0.5, 0.5, 0)", "valence_spin_splitting_meV": 5, "valence_spin_splitting_coefficient_α_eV_Å": 0.1, "conduction_spin_splitting_meV": 0, "conduction_spin_splitting_coefficient_α_eV_Å": "under 0.05"}, "structure": {"cell": {"a": 6.329, "b": 10.954, "c": 6.439, "beta": 108.27}, "sites": [["Al", "2a", 0, 0, 0], ["Ir", "2a", 0, 0.3335, 0], ["Br", "4c", 0.2211, 0.1674, 0.2335], ["Br", "4c", 0.2494, 0.3424, 0.7687], ["Br", "4c", 0.2482, 0.4908, 0.2311]], "relaxed_in": "r²SCAN+rVV10", "starting_structure": "a guess, made by putting other elements into another crystal's structure, and relaxing or resizing it with learned potentials"}, "ground_state": {"method": "r²SCAN+rVV10", "program": "dft", "energy_above_hull_meV_per_atom": 0, "magnetic_order": "none"}, "notes_on_the_results": {"notes": ["Without the coupling, the valence edge at the zone-boundary point k = (0, 1, 0) has three levels within 836 meV. With it, the second pair of levels there lies 490 meV lower than the first, and the third 1.02 eV lower. The closest fit to one threefold level has a split-off energy of 494 meV. That doesn't count as a value, since levels so far apart may be unrelated, and fit by chance.", "Without the coupling, the conduction edge isn't a threefold level that lies clear of the other bands, so it gets no split-off energy.", "Spins at the valence edge: the band's two branches lie 5.3 meV apart. The edge lies 0.028 Å⁻¹ from the zone-boundary point k = (0, 1, 0), where time reversal makes them meet, and 1.5 meV higher than the band there. Near that point they part by 2αk, with a linear coefficient α of 0.10 eV Å roughly along [3 0 1] and next to nothing across it. The spins keep mostly to one axis, roughly along [3 0 2]. Their component along it makes up 94% of their squared length, with each direction of k weighted by its splitting squared. Rashba's pattern makes up 1% of the spins' squared length, with the same weights.", "Spins at the conduction edge: the band's two branches lie within 1 meV of each other. Near the zone-boundary point k = (0.5, 0.5, 0) they have no splitting that is linear in k, or one with a coefficient under 0.05 eV Å. The fit gives about 0.045, which is too small to be resolved here."]}, "run_times": {"this_property": ["r²SCAN single point, 2 runs (8 atoms): 10 s (45 k-points) and 23 s (192 k-points) on 4 vCPUs (Intel Xeon).", "r²SCAN single point with band energies, 2 runs (8 atoms, 45 k-points): 16 s (bands at 35 k-points) and 34 s (bands at 85 k-points) on 4 vCPUs (Intel Xeon).", "r²SCAN+SOC single point with band energies (8 atoms, 45 k-points, with a search for the band edges over many further k-points): 30 s on 16 vCPUs (Intel Xeon).", "Together these used 14 vCPU-minutes."]}}